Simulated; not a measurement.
{"formula": "YCuSe2", "space_group": "P2_1/c", "property": "spin–orbit splittings at the band edges", "method": {"name": "r²SCAN with spin–orbit coupling", "program": "dft", "known_error": "In our tests on 11 semiconductors with no atom heavier than tellurium, r²SCAN's split-off energies were typically 5% under the measured ones (in Carrier and Wei, arXiv:cond-mat/0403409), while its gaps are usually too narrow, and its spin splittings have had only one test against measurement (Sakano et al., arXiv:1205.3005)."}, "notes": ["The bands, and so the gap, were made self-consistent with spin–orbit coupling, with no atom moved.", "The crystal has an inversion, which with time reversal keeps every level twofold, so no band's spins are split.", "The remaining notes are on the crystal's structure and ground state.", "r²SCAN puts Cu's and Ag's filled d levels too high, so such a compound's gap is typically 0.6 to 1.1 eV too narrow, and can close."], "caution": "Some of these results are doubtful; see the notes after them.", "structure": {"cell": {"a": 6.623, "b": 7.291, "c": 7.052, "beta": 96.34}, "sites": [["Y", "4e", 0.1958, 0.0437, 0.3002], ["Cu", "4e", 0.4218, 0.6542, 0.4518], ["Se", "4e", 0.0719, 0.7251, 0.4963], ["Se", "4e", 0.405, 0.1144, 0.7184]], "relaxed_in": "r²SCAN", "starting_structure": "a calculated one from the Open Quantum Materials Database"}, "values": {"r²SCAN_gap_without_the_coupling_eV": 1.21, "r²SCAN_gap_with_the_coupling_eV": 1.16, "valence_top_at": "Γ", "conduction_bottom_at": "Γ", "valence_spin_splitting_meV": 0, "valence_spin_splitting_coefficient_α_eV_Å": 0, "conduction_spin_splitting_meV": 0, "conduction_spin_splitting_coefficient_α_eV_Å": 0}, "ground_state": {"method": "r²SCAN", "program": "dft", "energy_above_hull_meV_per_atom": 15, "magnetic_order": "none"}, "notes_on_the_results": {"notes": ["Without the coupling, the valence edge at Γ has three levels within 411 meV. With it, the second pair of levels there lies 135 meV lower than the first, and the third 496 meV lower. The closest fit to one threefold level has a split-off energy of 229 meV. That doesn't count as a value, since levels so far apart may be unrelated, and fit by chance.", "Without the coupling, the conduction edge isn't a threefold level that lies clear of the other bands, so it gets no split-off energy.", "The remaining notes are on the crystal's structure and ground state.", "Another structure of this formula, one built by analogy with a form of CuScSe₂, in space group C2/m, lies 12 meV per atom below the crystal."]}, "run_times": {"this_property": ["r²SCAN+SOC single point with band energies (16 atoms, 36 k-points, with a search for the band edges over many further k-points): 29 s on 16 vCPUs (AMD EPYC)."]}}